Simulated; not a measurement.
{"formula": "La2CoPd3As4", "space_group": "P-4m2", "property": "electric field gradients and quadrupole couplings", "method": {"name": "r²SCAN", "program": "dft", "known_error": "In our tests on 74 crystals, none a known magnet or with a U, 83 quadrupole couplings lay typically 10% from the measured ones, but small ones can be far off, and in four salts with nearly degenerate d orbitals Fe's Mössbauer splittings were mostly 1.6 to 3 times too large."}, "notes": ["The gradients are for atoms at rest. Vzz is the tensor's principal value of largest size. A coupling is the size of eQVzz/h, for the isotope's tabulated quadrupole moment Q (Stone, IAEA, INDC(NDS)-0833, 2021). A site's number counts its element's sites in the structure's order.", "The gradients are those of the magnetic state, whose order, uneven filling of the orbitals or slight distortion can give a site a gradient or an asymmetry that the structure's symmetry forbids. Where it makes a site's atoms differ, the largest is given. An NQR line leaves out the hyperfine field of that order, which would split it.", "The remaining notes are on the crystal's structure and ground state.", "r²SCAN puts the magnetic metals Cr, Fe and Co too low in energy beside many of their compounds, so one that has been made can seem unstable, most of all where that element is among its competing phases.", "r²SCAN can give a metal moments that are too large, or that the real one lacks, and can choose the wrong order."], "caution": "Some of these results are doubtful; see the notes after them.", "values": {"sites": {"La": {"Vzz_1e21_V_per_m2": 0.4, "asymmetry": 0.42, "isotope": "139La", "quadrupole_coupling_size_MHz": 1.97, "highest_NQR_line_MHz": 0.415}, "Co": {"Vzz_1e21_V_per_m2": -3.77, "asymmetry": 0.0, "isotope": "59Co", "quadrupole_coupling_size_MHz": 38.3, "highest_NQR_line_MHz": 8.2}, "Pd1": {"Vzz_1e21_V_per_m2": null}, "Pd2": {"Vzz_1e21_V_per_m2": null}, "As1": {"Vzz_1e21_V_per_m2": -11.0, "asymmetry": 0.0, "Vzz_axis": "along c", "isotope": "75As", "quadrupole_coupling_size_MHz": 82.8, "highest_NQR_line_MHz": 41.4}, "As2": {"Vzz_1e21_V_per_m2": -12.3, "asymmetry": 0.0, "Vzz_axis": "along c", "isotope": "75As", "quadrupole_coupling_size_MHz": 92.1, "highest_NQR_line_MHz": 46.1}, "As3": {"Vzz_1e21_V_per_m2": 1.5, "asymmetry": 0.22, "Vzz_axis": "along c (towards a neighbouring Pd)", "isotope": "75As", "quadrupole_coupling_size_MHz": 11.3, "highest_NQR_line_MHz": 5.67}}}, "structure": {"cell": {"a": 4.4, "c": 9.956}, "sites": [["La", "2g", 0, 0.5, 0.247], ["Co", "1a", 0, 0, 0], ["Pd", "1b", 0.5, 0.5, 0], ["Pd", "2g", 0, 0.5, 0.6214], ["As", "1c", 0.5, 0.5, 0.5], ["As", "1d", 0, 0, 0.5], ["As", "2g", 0, 0.5, 0.8724]], "relaxed_in": "r²SCAN", "starting_structure": "a calculated one from the Alexandria database"}, "ground_state": {"method": "r²SCAN", "program": "dft", "energy_above_hull_meV_per_atom": 48, "magnetic_order": "antiferromagnetic", "kind_of_order_is_decided_in_this_method": false}, "notes_on_the_results": {"notes": ["In 10²¹ V/m², Vzz comes out as −0.36 (asymmetry 0.00) at Pd1 and −1.96 (asymmetry 0.07) at Pd2. That isn't given as a value, since it's what is left of large parts that cancel, on which our codes have disagreed.", "By Löwdin's projections, As1's p orbital along the axis of Vzz holds 1.30 electrons, and the two across it 1.12 each on average; As2's p orbital along the axis of Vzz holds 1.31 electrons, and the two across it 1.12 each on average; As3's p orbital along the axis of Vzz holds 1.27 electrons, and the two across it 1.29 each on average. These counts move charge from anions to cations, so they compare only between sites with like neighbours, and to about 0.03 electron. In our tests an imbalance of under 0.2 electron followed the gradient poorly.", "At La and Co, a coarser mesh of k-points may change the gradient by up to a quarter, or by 0.04 × 10²¹ V/m² where it is small.", "The remaining notes are on the crystal's structure and ground state.", "The magnetic order is undecided, since the lowest states are too close to rank with confidence."]}, "run_times": {"this_property": ["r²SCAN single point with electric field gradients, 2 runs (20 atoms, spin-polarised): 1.9 min (256 k-points) and 2.5 min (484 k-points) on 16 vCPUs (AMD EPYC).", "r²SCAN single point (20 atoms, 256 k-points, spin-polarised): 3.6 min on 16 vCPUs (Intel Xeon).", "Together these used 2.2 vCPU-hours."]}}